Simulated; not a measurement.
{"formula": "Ba2Ag3Ga5", "space_group": "Ibam", "property": "orbital make-up of the electronic states", "method": {"name": "r²SCAN, with Löwdin's projections of the states", "program": "our DFT code", "known_error": "In our tests on 61 crystals, our DFT code and VASP agreed within 0.05 eV on a centre and 1 point on a share nine times in ten, but another choice of orbitals often changes a share by 10 to 60% of itself, and typically moves a centre by 0.1 eV, or by 0.3 for an early metal's d and 0.7 for a metal's p."}, "notes": ["Our DFT code projects the states on free atoms' orbitals, made orthogonal by Löwdin's method, and our own script averages over energy, so counts and shares are approximate.", "A shell's centre is the mean energy of the middle 80% of its filled states, over all its element's atoms, and its marks are the means around their 10% and 90% points. Its count includes its share of the bonds, so a formally empty shell has one too.", "Energies are from the Fermi level, and states are counted down to −12 eV, or −17 for Ba 5p, Ga 4s and Ga 4p. A shell may have gaps between its marks, so its centre is a mean and needn't be a level. Weight in a distant band can pull a mark far out, and the centre too.", "Densities of states are of both spins, and are converged to about 5%, except beside narrow peaks and in dips. Those at the Fermi level are averaged over about 0.1 eV, so beside a steep edge they take in its tail.", "The rest of the states lies in shells that aren't named, such as most elements' outer s, or in no orbital, as between the atoms. Most metals' empty p shells aren't projected on, so their neighbours' counts and shares take in part of that weight.", "The empty d shell of Ba is projected on for the shares, and not for the counts.", "The d shell of Ba is wide enough to take in part of the neighbours' states, so its weight at the Fermi level can be too high.", "These states are calculated without spin–orbit coupling, which would split Ba 5p."], "values": {"filled_shells": {"Ba 5p": {"electrons_per_atom": 5.9, "centre_eV": -13.48, "lower_mark_eV": -13.6, "upper_mark_eV": -12.6}, "Ag 4d": {"electrons_per_atom": 9.8, "centre_eV": -5.07, "lower_mark_eV": -5.8, "upper_mark_eV": -4.2}, "Ga 4s": {"electrons_per_atom": 1.3, "centre_eV": -6.02, "lower_mark_eV": -8.6, "upper_mark_eV": -2.0}, "Ga 4p": {"electrons_per_atom": 2.5, "centre_eV": -2.48, "lower_mark_eV": -7.3, "upper_mark_eV": -0.3}}, "states_at_the_fermi_level_per_eV_per_atom": 0.43, "mean_states_per_eV_per_atom_in_ranges_from_the_fermi_level": {"−1.5 to 0 eV": 0.48, "−0.3 to 0 eV": 0.48, "0 to 0.3 eV": 0.45, "0 to 1.5 eV": 0.36}, "shares_at_the_fermi_level_percent": {"Ga 4p": 58, "Ba 5d": 25, "Ga 4s": 5, "Ag 4d": 5, "the rest": 8}, "states_at_the_fermi_level_per_eV_per_atom_of_its_element": {"Ba 5d": 0.53, "Ag 4d": 0.067, "Ga 4s": 0.043, "Ga 4p": 0.49}}, "structure": {"cell": {"a": 11.017, "b": 13.137, "c": 6.395}, "sites": [["Ba", "8j", 0.2422, 0.3747, 0], ["Ag", "4a", 0, 0, 0.25], ["Ag", "8j", 0.1171, 0.6313, 0], ["Ga", "4b", 0.5, 0, 0.25], ["Ga", "8g", 0, 0.2342, 0.25], ["Ga", "8j", 0.1346, 0.1257, 0]], "relaxed_in": "r²SCAN", "starting_structure": "a calculated one from the Alexandria database"}, "ground_state": {"method": "r²SCAN", "program": "our DFT code", "energy_above_hull_meV_per_atom": 31, "magnetic_order": "none"}, "notes_on_the_results": {"notes": ["Within 1.5 eV of the Fermi level the density of states, per eV and atom and averaged over about 0.1 eV, is highest (0.58) at −0.35 eV. It stays above half of that from −2.12 to +1.18 eV, which reaches beyond those 1.5 eV. Within 1.5 eV of the Fermi level it is lowest (0.22) at +1.35 eV."]}, "run_times": {"this_property": ["Our DFT code, r²SCAN single point with density of states, 2 runs (20 atoms, 7×7×7 k-mesh, 12×12×12 k-mesh for the density of states): 3.0 to 4.2 min each on 16 vCPUs (Intel Xeon).", "Of these, the runs added for the analysis of the shells (methods run: r²SCAN) used 66 vCPU-minutes.", "Of these, the runs added for the analysis of the Fermi level (methods run: r²SCAN) used 49 vCPU-minutes.", "A calculation may also rest on runs that weren't added for it."]}}